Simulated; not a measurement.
{"formula": "Rb3Tl2PaSe6", "space_group": "C2/m", "property": "orbital make-up of the electronic states", "method": {"name": "r²SCAN+rVV10, with Löwdin's projections of the states", "program": "our DFT code", "known_error": "In our tests on 61 crystals, our DFT code and VASP agreed within 0.05 eV on a centre and 1 point on a share nine times in ten, but another choice of orbitals often changes a share by 10 to 60% of itself, and typically moves a centre by 0.1 eV, or by 0.3 for an early metal's d and 0.7 for a metal's p."}, "notes": ["Our DFT code projects the states on free atoms' orbitals, made orthogonal by Löwdin's method, and our own script averages over energy, so counts and shares are approximate.", "A shell's centre is the mean energy of the middle 80% of its filled states, over all its element's atoms, and its marks are the means around their 10% and 90% points. Its count includes its share of the bonds, so a formally empty shell has one too.", "Energies are from the Fermi level, and states are counted down to −12 eV, or −17 for Rb 4p, Tl 6s, Tl 6p, Pa 6d and Se 4p. A shell may have gaps between its marks, so its centre is a mean and needn't be a level. Weight in a distant band can pull a mark far out, and the centre too.", "In reality the 5f states of Pa are much changed by spin–orbit coupling and by correlation, which are left out, so their figures are only a rough guide.", "Densities of states are of both spins, and are converged to about 5%, except beside narrow peaks and in dips. Those at the Fermi level are averaged over about 0.1 eV, so beside a steep edge they take in its tail.", "The empty d shell of Rb isn't projected on, though those of Ca, Sr and Ba are. So the other atoms' figures take in part of that weight, and can read up to about a fifth higher than they would beside one of those three.", "The rest of the states lies in shells that aren't named, such as most elements' outer s, or in no orbital, as between the atoms. Most metals' empty p shells aren't projected on, so their neighbours' counts and shares take in part of that weight.", "The d shell of Pa is wide enough to take in part of the neighbours' states, so its weight in the filled states and at the Fermi level can be too high.", "These states are calculated without spin–orbit coupling, which would split Rb 4p, Se 4p and Tl 6p.", "The remaining notes are on the crystal's structure and ground state.", "Few compounds of Pa have been made, so a missing competing phase is likelier than usual."], "structure": {"cell": {"a": 7.484, "b": 12.968, "c": 8.218, "beta": 107.34}, "sites": [["Rb", "2a", 0, 0, 0], ["Rb", "4g", 0, 0.3216, 0], ["Tl", "4h", 0, 0.1638, 0.5], ["Pa", "2d", 0, 0.5, 0.5], ["Se", "4i", 0.2649, 0, 0.708], ["Se", "8j", 0.2208, 0.3462, 0.7005]], "relaxed_in": "r²SCAN+rVV10", "starting_structure": "a calculated one from the Alexandria database"}, "values": {"filled_shells": {"Rb 4p": {"electrons_per_atom": 6.0, "centre_eV": -11.05, "lower_mark_eV": -11.4, "upper_mark_eV": -10.8}, "Tl 6s": {"electrons_per_atom": 1.6, "centre_eV": -4.78, "lower_mark_eV": -6.5, "upper_mark_eV": -0.2}, "Tl 6p": {"electrons_per_atom": 1.2, "centre_eV": null, "lower_mark_eV": null, "upper_mark_eV": -1.6}, "Pa 6d": {"electrons_per_atom": 2.8, "centre_eV": null, "lower_mark_eV": null, "upper_mark_eV": -0.8}, "Pa 5f": {"electrons_per_atom": 1.6, "centre_eV": -1.42, "lower_mark_eV": -2.2, "upper_mark_eV": -0.7}, "Se 4p": {"electrons_per_atom": 4.6, "centre_eV": -1.92, "lower_mark_eV": -3.6, "upper_mark_eV": -0.9}}, "states_at_the_fermi_level_per_eV_per_atom": 0.26, "mean_states_per_eV_per_atom_in_ranges_from_the_fermi_level": {"−1.5 to 0 eV": 0.77, "−0.3 to 0 eV": 0.38, "0 to 0.3 eV": 0.4, "0 to 1.5 eV": 0.36}, "shares_at_the_fermi_level_percent": {"Se 4p": 43, "Tl 6s": 30, "Pa 5f": 12, "Pa 6d": 10, "Tl 6p": 1, "the rest": 4}, "states_at_the_fermi_level_per_eV_per_atom_of_its_element": {"Tl 6s": 0.46, "Tl 6p": 0.016, "Pa 6d": 0.31, "Pa 5f": 0.38, "Se 4p": 0.22}}, "ground_state": {"method": "r²SCAN+rVV10", "program": "our DFT code", "energy_above_hull_meV_per_atom": 51, "magnetic_order": "none"}, "notes_on_the_results": {"notes": ["Part of Tl 6p lies far down, among the s bands, which pull its lower mark down to −12.4 eV, and can pull its centre too, which comes out at −4.41 eV, so neither is given as a value.", "Part of Pa 6d lies far down, among the s bands, which pull its lower mark down to −12.4 eV, and can pull its centre too, which comes out at −3.93 eV, so neither is given as a value.", "Within 1.5 eV of the Fermi level the density of states, per eV and atom and averaged over about 0.1 eV, is highest (1.96) at the upper end of that range. Unaveraged, it is under 0.002, as in a gap or a very light band, from about +0.44 to +1.19 eV."]}, "run_times": {"this_property": ["Our DFT code, r²SCAN+rVV10 single point with density of states (12 atoms, 180 k-points, 1,089-point k-mesh for the density of states): 1.9 min on 16 vCPUs (Intel Xeon)."]}}